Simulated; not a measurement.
{"formula": "Rb2CdCl4", "space_group": "I4/mmm", "property": "point defect", "of": {"defect": "Y on Cd's site"}, "method": {"name": "r²SCAN+rVV10 supercell at one k-point, searched from several starting structures in PBEsol, corrected for its size, and set against HSE06's band edges", "program": "VASP 6.6.1, with our DFT code for the band edges and the permittivity, and pydefect 0.10.1 for the correction"}, "notes": ["Charges from +1 to −1 were calculated, in a supercell of 56 atoms whose images lie 10.3 Å apart. There, at one mean-value k-point, away from Γ, VASP relaxed nine defect structures with PBEsol, and then, with r²SCAN+rVV10, the best at each charge that the defect held. A relaxation stops, often at its first step in the second functional, once it is predicted to gain under 4 meV more in the first or 8 meV in the second, and that gain is counted. One that runs out of steps may have up to 50 meV left. The size correction (after Kumagai and Oba) uses a static permittivity of 5.1 to 11.2 by axis.", "Only the nearest neighbours are listed, so longer bonds may be left out.", "The remaining notes are on the crystal's structure and ground state.", "The gap of a halide in r²SCAN+rVV10 is typically 25 to 35% too narrow, by our tests."], "caution": "Some of these results are doubtful; see the notes after them.", "values": {"stable_charges": null, "transition_levels": null, "formation_energy_with_fermi_level_at_valence_band_top_eV": null, "formation_energy_with_fermi_level_in_mid_gap_eV": null}, "structure": {"cell": {"a": 5.17, "c": 16.116}, "sites": [["Rb", "4e", 0, 0, 0.3605], ["Cd", "2a", 0, 0, 0], ["Cl", "4c", 0, 0.5, 0], ["Cl", "4e", 0, 0, 0.1613]], "relaxed_in": "r²SCAN+rVV10", "starting_structure": "a calculated one from the Materials Project"}, "ground_state": {"method": "r²SCAN+rVV10", "program": "our DFT code", "energy_above_hull_meV_per_atom": 16, "magnetic_order": "none"}, "notes_on_the_results": {"notes": ["The band edges are HSE06's, by our DFT code, 4.6 eV apart. Aligned by the mean electrostatic potential, HSE06's valence-band top lies 0.51 eV below r²SCAN+rVV10's, and its conduction-band bottom 0.25 eV above r²SCAN+rVV10's, whose gap is 3.82 eV with the supercell's settings. Unless it is said below, a deep level stays put while those edges move, so its depth changes by that edge's shift.", "The defect's levels aren't settled, since at a charge of −1 the whole cell rearranged. Started from the same rearrangement, the perfect supercell gains nothing that matters in PBEsol, so the rearrangement is the defect's own, and reaches too far for this cell.", "The study goes on without counting those runs of the defect, so none of the numbers below is settled. That leaves no calculated state at a charge of −1, though one there may be stable. It may lie far lower, so any formation energy below may be far too high, and any charge beyond those that were calculated is a guess. As the Fermi level rises through the gap, the defect's charge goes from +1 to 0. (+1/0) isn't settled: at a charge of 0, not every starting structure settled in the search for a distortion that traps its electron. It isn't known whether the defect can turn negative.", "At a charge of +1, it has 6 Cl at 2.58 to 2.62 Å, where Cd had 6 Cl at 2.59 Å.", "Formation energy, not settled: −0.41 eV with the Fermi level in mid-gap (−2.70 eV at the valence-band top and 1.79 eV or less at the conduction-band bottom), under the conditions of growth that favour the defect most, with chemical potentials, counted from the elements at 0 K, of −4.59 eV for Y and 0.00 eV for Cd, in equilibrium with elemental Cd, solid Rb₄CdCl₆ from the Materials Project, solid RbCdCl₃ from the Materials Project and solid Rb₃YCl₆ from the Materials Project. Where the energy is below zero, the defect would form until it had moved the Fermi level. These energies put the crystal 16 meV per atom above its competing phases of other formulas, which is within the functional's error, so it is taken as level with them, which narrows the chemical potentials' range or fixes them.", "At a charge of −1 at least one starting structure didn't settle, or rearranged the whole cell, and is left out. At a charge of −1 the extra electrons spread widely from each of the search's usual starting structures that settled in PBEsol, whose conduction band lies too low. So three distorted starting structures were relaxed again at a k-point where that band lies 0.92 eV higher. None gave a settled structure with those electrons localised in the gap. A DX centre isn't ruled out.", "These further numbers aren't settled. By r²SCAN+rVV10's own states, at +1 and 0, (+1/0) lies 0.13 eV inside the conduction band. A carrier in a wide orbital is counted from its band edge there, and moves with it from r²SCAN to HSE06. The energy of so spread an electron depends on the cell. At its one k-point, the perfect crystal's lowest empty level lies 0.38 eV above the conduction-band bottom. At a charge of 0 the search for a trapped electron found one that is bound by 0.69 eV, but without the electron that structure relaxes in PBEsol to 0.12 eV below the counted one at +1. The distortion that traps the electron costs 0.98 eV, so that its light would peak at 2.91 eV.", "The remaining notes are on the crystal's structure and ground state.", "Learned potentials relaxed some other structures of this formula and put them higher, and DFT didn't calculate them, so one may still be lower."], "on_the_method": {"known_error": "Twenty donors' levels were 0.15 eV from measured ones on average, but the seven deeper than 0.1 eV were 0.4 off and the worst 1.4; formation energies were 0.5 eV off for Schottky and Frenkel pairs, nearly all in halides, and a like calculation of neutral oxygen vacancies was 0.8 eV off."}}, "run_times": {"this_property": ["Our DFT code, r²SCAN single point, 2 runs (7 atoms): 6 s (75 k-points) and 11 s (200 k-points) on 4 vCPUs (AMD EPYC).", "Our DFT code, r²SCAN single point with band energies, 2 runs (7 atoms, 75 k-points): 8 s (bands at 14 k-points) and 11 s (bands at 50 k-points) on 4 vCPUs (AMD EPYC).", "Our DFT code, HSE06 single point with band energies (7 atoms, 32 k-points, bands at 2 k-points): 21 s on 16 vCPUs (AMD EPYC).", "Our DFT code, r²SCAN single point with band energies (7 atoms, 147 k-points, bands at 4 k-points): 11 s on 4 vCPUs (AMD EPYC).", "Our DFT code, r²SCAN DFPT Γ-point phonons, permittivity and Born charges with their ground state (7 atoms, 75 k-points, further k-points of its own for the field's response): 26 s on 16 vCPUs (AMD EPYC).", "pydefect, finite-size charge corrections, 12 runs: 2 to 4 s each on 4 vCPUs (AMD EPYC), summing to 29 s.", "Its runs, timed or not, include those on the perfect crystal, and any on an element, but not those behind its hull of competing phases."]}}